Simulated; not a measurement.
{"formula": "Sc3Mg3Zn2", "space_group": "R3m", "property": "electric field gradients and quadrupole couplings", "method": {"name": "r²SCAN", "program": "dft", "known_error": "In our tests on 74 crystals, 83 quadrupole couplings of various elements lay typically 10% from the measured ones, and within 25% four times in five, though small ones can be far off."}, "notes": ["The gradients are for atoms at rest. Vzz is the tensor's principal value of largest size. A coupling is the size of eQVzz/h, for the isotope's tabulated quadrupole moment Q (Stone, IAEA, INDC(NDS)-0833, 2021). A site's number counts its element's sites in the structure's order."], "structure": {"cell": {"a": 4.837, "c": 23.913}, "sites": [["Sc", "3a", 0, 0, 0], ["Sc", "3a", 0, 0, 0.2482], ["Sc", "3a", 0, 0, 0.4994], ["Mg", "3a", 0, 0, 0.1238], ["Mg", "3a", 0, 0, 0.6257], ["Mg", "3a", 0, 0, 0.7503], ["Zn", "3a", 0, 0, 0.372], ["Zn", "3a", 0, 0, 0.8757]], "relaxed_in": "r²SCAN", "starting_structure": "a calculated one from the Alexandria database"}, "values": {"sites": {"Sc1": {"Vzz_1e21_V_per_m2": 0.14, "asymmetry": 0.0, "Vzz_axis": "along c (along its bonds to Mg and Zn)", "isotope": "45Sc", "quadrupole_coupling_size_MHz": 0.746, "highest_NQR_line_MHz": 0.16}, "Sc2": {"Vzz_1e21_V_per_m2": -1.1, "asymmetry": 0.0, "Vzz_axis": "along c (along its bonds to Mg and Zn)", "isotope": "45Sc", "quadrupole_coupling_size_MHz": 5.86, "highest_NQR_line_MHz": 1.25}, "Sc3": {"Vzz_1e21_V_per_m2": 0.17, "asymmetry": 0.0, "Vzz_axis": "along c (along its bonds to Mg and Zn)", "isotope": "45Sc", "quadrupole_coupling_size_MHz": 0.891, "highest_NQR_line_MHz": 0.191}, "Mg1": {"Vzz_1e21_V_per_m2": -0.28, "asymmetry": 0.0, "isotope": "25Mg", "quadrupole_coupling_size_MHz": 1.33, "highest_NQR_line_MHz": 0.398}, "Mg2": {"Vzz_1e21_V_per_m2": 0.28, "asymmetry": 0.0, "isotope": "25Mg", "quadrupole_coupling_size_MHz": 1.37, "highest_NQR_line_MHz": 0.411}, "Mg3": {"Vzz_1e21_V_per_m2": 0.45, "asymmetry": 0.0, "isotope": "25Mg", "quadrupole_coupling_size_MHz": 2.15, "highest_NQR_line_MHz": 0.644}, "Zn1": {"Vzz_1e21_V_per_m2": -2.0, "asymmetry": 0.0, "isotope": "67Zn", "quadrupole_coupling_size_MHz": 5.9, "highest_NQR_line_MHz": 1.77}, "Zn2": {"Vzz_1e21_V_per_m2": 2.16, "asymmetry": 0.0, "isotope": "67Zn", "quadrupole_coupling_size_MHz": 6.36, "highest_NQR_line_MHz": 1.91}}}, "ground_state": {"method": "r²SCAN", "program": "dft", "energy_above_hull_meV_per_atom": 64, "magnetic_order": "none"}, "notes_on_the_results": {"notes": ["At Mg1, Mg2, Mg3, Zn1 and Zn2, a coarser mesh of k-points may change the gradient by up to a quarter, or by 0.04 × 10²¹ V/m² where it is small."]}, "run_times": {"this_property": ["r²SCAN single point with electric field gradients, 2 runs (8 atoms): 13 s (1,323 k-points) and 38 s (2,916 k-points) on 16 vCPUs (AMD EPYC)."]}}